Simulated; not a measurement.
{"series": "Mo through openings in monolayer GaSe", "what_changes": "the opening", "about": "These values are gathered from the members' own records, and the series may have further members that aren't given here. A pair of members is compared in the methods that have both. The methods disagree on it if two put it in opposite orders, each by more than any stated margin, and it's otherwise too close to tell if one is within that margin. Signs are counted likewise. A percentage is null where the mean size is within the margin. Agreement between methods doesn't show that they're right.", "quantities": [{"quantity": "the barrier for one neutral atom to pass through, from where it lands on the upper face (0 where it falls into the opening; a low one can hide a deep trap, as it leaves out the energy to get away), in eV", "methods_and_checks": ["Plane-wave PAW DFT in our DFT code, on a neutral, free-standing sheet. r²SCAN+rVV10 (in TaS₂ and NbS₂, rev-vdW-DF2) relaxed the minima and paths, which the learned potential PET-MAD-S 1.6 proposed, and the other functionals are single points at its structures. The barriers are unchecked, as we found no measured one for a metal's passage through a known opening. Against related measurements, mostly on supported sheets or bulk crystals, r²SCAN+rVV10 missed two of our marks. Taking a top under the free atom's energy plus 0.3 eV as passable, it gave 4 of 5 reported outcomes (3 of them inferred with DFT's help), but not the only one that was blocked, Au at bilayer silica. For K on graphene it gave a binding 46% (0.46 eV) stronger, and a height just over 7% lower, than those on graphite, against marks of 25% and 7%. It met our marks on 6 bond lengths in graphene's holes (1.2% off on average; 4 are EXAFS fits of N-doped carbon powders) and on adatoms' sites and magnetism (5 of 6 right, but not Co's site). The search can miss a lower path or minimum. A second one, with other random starts and twice the effort, moved 5 of 58 random cases' barriers by over 0.1 eV: one down by 0.4 eV (53%), and four up by 8 to 14%. Another learned potential led DFT to a barrier over 0.1 eV lower in 2 of 27 (by 4 to 5%), and to such a deeper minimum in 1 of 28 (by 7% of its binding). Cells about twice as large moved 10 barriers by 0.05 eV on average (1.5% of their mean, but 45% of the smallest), and their binding energies by up to 7%, though the cases that depend most on the k-mesh weren't among them. In 4 cases VASP, on the same structures, differed by up to 0.02 eV in the barrier (at most 8%) and up to 0.13 eV in the binding energy (29% of that one)."], "members": [{"member": "no defect", "note": "A trap lies on the path, out of which the atom has to climb about 2.6 eV in r²SCAN+rVV10, more than the barrier from above. In r²SCAN+rVV10 the cell's moment is 6 μB at the upper landing and 4 at the top, so the barrier assumes that the spin changes freely on the way. The top is a crossing of two electronic states, and not a smooth saddle. Other functionals would put that crossing elsewhere, so their single points there are probably too low.", "r²SCAN+rVV10": 0.42, "HSE06+rVV10": 0.31, "rev-vdW-DF2": 0.2, "RPBE": 0.36}, {"member": "one Se vacancy in the upper face", "note": "A trap lies on the path, out of which the atom has to climb about 4.2 eV in r²SCAN+rVV10, more than the barrier from above. On the way from below the atom meets a trap, out of which it has to climb about 3.1 eV in r²SCAN+rVV10, more than the barrier from that side. A negative barrier means that those single points put the top's structure under the landing's, so that they show no barrier at that structure. In r²SCAN+rVV10 the opening holds the atom 4.3 eV more tightly than the perfect sheet does, so getting away costs more than passing. The top is a crossing of two electronic states, and not a smooth saddle. Other functionals would put that crossing elsewhere, so their single points there are probably too low.", "r²SCAN+rVV10": 1.98, "HSE06+rVV10": 1.9, "rev-vdW-DF2": 1.56, "RPBE": 1.57}], "agreement": {"margin": 0.1, "all methods": {"on_each_member's_sign": {"agree": 2, "disagree": 0}, "on_each_pair's_order": {"agree": 1, "disagree": 0}}, "HSE06+rVV10 against r²SCAN+rVV10": {"on_each_member's_sign": {"agree": 2, "disagree": 0}, "on_each_pair's_order": {"agree": 1, "disagree": 0}, "mean_difference": -0.095, "mean_absolute_difference_as_percent_of_the_mean_size": 7.9, "mean_absolute_difference_in_changes_between_members_as_percent_of_their_mean_size": 1.9}, "rev-vdW-DF2 against r²SCAN+rVV10": {"on_each_member's_sign": {"agree": 2, "disagree": 0}, "on_each_pair's_order": {"agree": 1, "disagree": 0}, "mean_difference": -0.32, "mean_absolute_difference_as_percent_of_the_mean_size": 26.7, "mean_absolute_difference_in_changes_between_members_as_percent_of_their_mean_size": 12.8}, "RPBE against r²SCAN+rVV10": {"on_each_member's_sign": {"agree": 2, "disagree": 0}, "on_each_pair's_order": {"agree": 1, "disagree": 0}, "mean_difference": -0.235, "mean_absolute_difference_as_percent_of_the_mean_size": 19.6, "mean_absolute_difference_in_changes_between_members_as_percent_of_their_mean_size": 22.4}}}, {"quantity": "the atom's binding energy in the deepest minimum that was found at the opening with the sheet's atoms in their places, from the free atom (positive where it binds), in eV", "methods_and_checks": ["Plane-wave PAW DFT in our DFT code, on a neutral, free-standing sheet. r²SCAN+rVV10 (in TaS₂ and NbS₂, rev-vdW-DF2) relaxed the minima and paths, which the learned potential PET-MAD-S 1.6 proposed, and the other functionals are single points at its structures. The barriers are unchecked, as we found no measured one for a metal's passage through a known opening. Against related measurements, mostly on supported sheets or bulk crystals, r²SCAN+rVV10 missed two of our marks. Taking a top under the free atom's energy plus 0.3 eV as passable, it gave 4 of 5 reported outcomes (3 of them inferred with DFT's help), but not the only one that was blocked, Au at bilayer silica. For K on graphene it gave a binding 46% (0.46 eV) stronger, and a height just over 7% lower, than those on graphite, against marks of 25% and 7%. It met our marks on 6 bond lengths in graphene's holes (1.2% off on average; 4 are EXAFS fits of N-doped carbon powders) and on adatoms' sites and magnetism (5 of 6 right, but not Co's site). The search can miss a lower path or minimum. A second one, with other random starts and twice the effort, moved 5 of 58 random cases' barriers by over 0.1 eV: one down by 0.4 eV (53%), and four up by 8 to 14%. Another learned potential led DFT to a barrier over 0.1 eV lower in 2 of 27 (by 4 to 5%), and to such a deeper minimum in 1 of 28 (by 7% of its binding). Cells about twice as large moved 10 barriers by 0.05 eV on average (1.5% of their mean, but 45% of the smallest), and their binding energies by up to 7%, though the cases that depend most on the k-mesh weren't among them. In 4 cases VASP, on the same structures, differed by up to 0.02 eV in the barrier (at most 8%) and up to 0.13 eV in the binding energy (29% of that one)."], "members": [{"member": "no defect", "note": "The top is a crossing of two electronic states, and not a smooth saddle. Other functionals would put that crossing elsewhere, so their single points there are probably too low.", "r²SCAN+rVV10": 2.86, "HSE06+rVV10": 3.0, "rev-vdW-DF2": 3.61, "RPBE": 2.69}, {"member": "one Se vacancy in the upper face", "note": "The top is a crossing of two electronic states, and not a smooth saddle. Other functionals would put that crossing elsewhere, so their single points there are probably too low.", "r²SCAN+rVV10": 4.95, "HSE06+rVV10": 5.07, "rev-vdW-DF2": 5.43, "RPBE": 4.45}], "agreement": {"margin": 0.1, "all methods": {"on_each_member's_sign": {"agree": 2, "disagree": 0}, "on_each_pair's_order": {"agree": 1, "disagree": 0}}, "HSE06+rVV10 against r²SCAN+rVV10": {"on_each_member's_sign": {"agree": 2, "disagree": 0}, "on_each_pair's_order": {"agree": 1, "disagree": 0}, "mean_difference": 0.13, "mean_absolute_difference_as_percent_of_the_mean_size": 3.3, "mean_absolute_difference_in_changes_between_members_as_percent_of_their_mean_size": 1.0}, "rev-vdW-DF2 against r²SCAN+rVV10": {"on_each_member's_sign": {"agree": 2, "disagree": 0}, "on_each_pair's_order": {"agree": 1, "disagree": 0}, "mean_difference": 0.615, "mean_absolute_difference_as_percent_of_the_mean_size": 15.7, "mean_absolute_difference_in_changes_between_members_as_percent_of_their_mean_size": 12.9}, "RPBE against r²SCAN+rVV10": {"on_each_member's_sign": {"agree": 2, "disagree": 0}, "on_each_pair's_order": {"agree": 1, "disagree": 0}, "mean_difference": -0.335, "mean_absolute_difference_as_percent_of_the_mean_size": 8.6, "mean_absolute_difference_in_changes_between_members_as_percent_of_their_mean_size": 15.8}}}]}